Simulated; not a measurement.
{"formula": "CrMoF6", "space_group": "R-3", "property": "effective masses", "method": {"name": "r²SCAN+U without spin–orbit coupling or phonons, as the bare bands' conductivity masses, averaged over each edge's carriers at 300 K", "program": "The DFT code and BoltzTraP2 26.3.1"}, "notes": ["A carrier's mass is the harmonic mean over directions.", "The distance to the next band is the least at one k-point, among the states within 0.1 eV of the edge.", "A density-of-states mass is that of one band with both spins which would hold as many carriers.", "The moments are held in their order, which a real crystal may have lost at 300 K. Another order, even of nearly the same energy, can halve or double a heavy mass.", "These masses can depend strongly on the U, and with the same U two codes differed by a quarter in one of our tests. Real carriers in such a crystal may hop as small polarons, which are left out.", "Coordinates of k are in the reciprocal axes of the conventional cell.", "The remaining notes are on the crystal's structure and ground state.", "The gap in r²SCAN+U may be too narrow, but a U on Mo or W can also open a gap in a crystal that is really a metal.", "r²SCAN+U can choose the wrong magnetic order, or give one to a crystal that really has none."], "caution": "Some of these results are doubtful; see the notes after them.", "structure": {"cell": {"a": 5.067, "c": 13.883}, "sites": [["Cr", "3a", 0, 0, 0], ["Mo", "3b", 0, 0, 0.5], ["F", "18f", 0.0156, 0.3725, 0.7467]], "relaxed_in": "r²SCAN+U (U = 1 eV on Cr and 2.7 eV on Mo)", "starting_structure": "a calculated one from the Materials Project"}, "values": {"electron_mass_mₑ": 1.9, "electron_masses_by_direction_mₑ": {"in the ab plane": 2.0, "along c": 1.8}, "electron_density_of_states_mass_mₑ": 6.1, "effective_density_of_conduction_states_at_300_K_per_cm3": 3.8e+20, "conduction_bottom_at": "zone-boundary point k = (0, 0.5, 1)", "distance_to_the_next_conduction_band_of_its_spin_eV": 0.0, "distance_to_the_conduction_bottom_of_the_other_spin_eV": 0.74, "hole_mass_mₑ": 12, "hole_masses_by_direction_mₑ": {"in the ab plane": 18, "along c": 7.6}, "hole_density_of_states_mass_mₑ": 14, "effective_density_of_valence_states_at_300_K_per_cm3": 1.3e+21, "valence_top_at": "zone-boundary point k = (0, 0, 1.5)", "distance_to_the_next_valence_band_of_its_spin_eV": 0.01, "distance_to_the_valence_top_of_the_other_spin_eV": 0.75}, "ground_state": {"method": "r²SCAN+U", "program": "dft", "energy_above_hull_meV_per_atom": 0, "magnetic_order": "ferrimagnetic"}, "notes_on_the_results": {"on_the_method": {"known_error": "We have no test on magnets or on bands as narrow as its holes', whose masses depend strongly on the functional and the U, and whose real carriers often hop as small polarons."}}, "run_times": {"this_property": ["r²SCAN+U single point with band energies, 5 runs (8 atoms, 8×8×8 k-mesh, spin-polarised): from 10 s (bands at 90 k-points) to 15 s (bands at 320 k-points) on 16 vCPUs (AMD EPYC), summing to 65 s.", "BoltzTraP2, band interpolation and Boltzmann transport (8 atoms, 5 bands, 615 irreducible k-points): 12 s on 4 vCPUs (Intel Xeon).", "Together these used 18 vCPU-minutes."]}}